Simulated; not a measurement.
{"formula": "CuNi2O4", "space_group": "Fd-3m", "property": "plasma frequency and Fermi velocity", "method": {"name": "r²SCAN+U (U = 2.4 eV on Ni)", "program": "The DFT code and BoltzTraP2 26.3.1", "known_error": "In our tests on 28 metals, its plasma frequencies missed the measured ones by 13% in the median and were mostly too high, most of all in the magnets Fe and FeSn, at 1.7 and 2.6 times the measured."}, "notes": ["BoltzTraP2 interpolated the bands from 72 irreducible k-points. The sums over the Fermi surface are at 300 K, without spin–orbit coupling. The plasma frequency is Drude's, unscreened. All electrons are taken to have one mean free path λ, which isn't calculated. Correlations that make electrons heavier are left out.", "These figures depend on the U, and this method can leave a real Mott insulator metallic.", "These are the figures of the magnetic order that is given, and can change much with that order.", "The remaining notes are on the crystal's structure and ground state.", "r²SCAN binds monovalent Cu in oxides too weakly against divalent Cu and the metal, by about 0.1 eV for each Cu atom in our test against measurement. So it makes Cu₂O unstable against CuO and Cu, though the real one is stable.", "r²SCAN+U can choose the wrong magnetic order, or give one to a crystal that really has none."], "caution": "The crystal's structure or ground state is in some doubt; see the notes after the results.", "values": {"plasma_frequency_eV": 2.2, "rms_fermi_velocity_1e5_m_per_s": 1.66, "resistivity_times_mean_free_path_1e-16_ohm_m2": 18.7, "spin_polarisation_of_current_percent": 100}, "structure": {"origin_choice": 2, "cell": {"a": 8.162}, "sites": [["Cu", "8a", 0.125, 0.125, 0.125], ["Ni", "16d", 0.5, 0.5, 0.5], ["O", "32e", 0.2602, 0.2602, 0.2602]], "relaxed_in": "r²SCAN+U (U = 2.4 eV on Ni)", "starting_structure": "a calculated one from the Materials Project"}, "ground_state": {"method": "r²SCAN+U", "program": "dft", "energy_above_hull_meV_per_atom": 28, "magnetic_order": "ferrimagnetic"}, "notes_on_the_results": {"notes": ["The mean plasma frequency is 2.20 eV for the majority spin and 0.00 eV for the minority spin, which add in squares. In these sums the two spins have 0.65 and 0.00 states per eV and atom. With one relaxation time, the current's spin polarisation is 100%, in favour of the majority spin.", "The remaining notes are on the crystal's structure and ground state.", "The crystal comes out as a metal with its U, which suits insulators: a U favours moments, and an order of charges or orbitals that would open a gap can be missed."]}, "run_times": {"this_property": ["r²SCAN+U single point with band energies, 3 runs (14 atoms, 9×9×9 k-mesh, spin-polarised): from 9 s (bands at 29 k-points) to 25 s (bands at 320 k-points) on 16 vCPUs (AMD EPYC), summing to 43 s.", "BoltzTraP2, band interpolation and Boltzmann transport, 2 runs (14 atoms, 10 bands): 5 s (29 irreducible k-points) and 5 s (72 irreducible k-points) on 4 vCPUs (AMD EPYC).", "Together these used 12 vCPU-minutes."]}}